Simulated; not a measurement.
{"formula": "Cs6H3Br2Cl", "space_group": "C2/m", "property": "spin–orbit splittings at the band edges", "method": {"name": "r²SCAN with spin–orbit coupling", "program": "dft", "known_error": "In our tests on 11 semiconductors with no atom heavier than tellurium, r²SCAN's split-off energies were typically 5% under the measured ones (in Carrier and Wei, arXiv:cond-mat/0403409), while its gaps are usually too narrow, and its spin splittings have had only one test against measurement (Sakano et al., arXiv:1205.3005)."}, "notes": ["The bands, and so the gap, were made self-consistent with spin–orbit coupling, with no atom moved.", "The crystal has an inversion, which with time reversal keeps every level twofold, so no band's spins are split.", "Coordinates of k are in the reciprocal axes of the conventional cell.", "The remaining notes are on the crystal's structure and ground state.", "The gap in r²SCAN+rVV10 is typically 20 to 30% too narrow, by our tests."], "values": {"r²SCAN_gap_without_the_coupling_eV": 3.47, "r²SCAN_gap_with_the_coupling_eV": 3.47, "valence_top_at": "zone-boundary point k = (0.5, 0.5, −0.5)", "conduction_bottom_at": "zone-boundary point k = (1, 0, −0.5)", "valence_spin_splitting_meV": 0, "valence_spin_splitting_coefficient_α_eV_Å": 0, "conduction_spin_splitting_meV": 0, "conduction_spin_splitting_coefficient_α_eV_Å": 0}, "structure": {"cell": {"a": 20.791, "b": 4.737, "c": 9.558, "beta": 103.92}, "sites": [["Cs", "4i", 0.1578, 0, 0.1057], ["Cs", "4i", 0.1717, 0, 0.5609], ["Cs", "4i", 0.4919, 0, 0.7593], ["H", "2a", 0, 0, 0], ["H", "4i", 0.3331, 0, 0.664], ["Br", "4i", 0.3332, 0, 0.1659], ["Cl", "2c", 0, 0, 0.5]], "relaxed_in": "r²SCAN+rVV10", "starting_structure": "a calculated one from the Alexandria database"}, "ground_state": {"method": "r²SCAN+rVV10", "program": "dft", "energy_above_hull_meV_per_atom": 38, "magnetic_order": "none"}, "notes_on_the_results": {"notes": ["Without the coupling, the valence edge at the zone-boundary point k = (0.5, 0.5, −0.5) has three levels within 49 meV. With it, the second pair of levels there lies 42 meV lower than the first, and the third 50 meV lower. The closest fit to one threefold level has a split-off energy of 2.3 meV. That doesn't count as a value, since unrelated levels can fit so small an energy by chance.", "Without the coupling, the conduction edge isn't a threefold level that lies clear of the other bands, so it gets no split-off energy."]}, "run_times": {"this_property": ["r²SCAN single point, 2 runs (12 atoms): 17 s (24 k-points) and 19 s (96 k-points) on 4 vCPUs (Intel Xeon).", "r²SCAN single point with band energies, 2 runs (12 atoms, 24 k-points): 5 s (bands at 75 k-points) and 10 s (bands at 59 k-points) on 16 vCPUs.", "r²SCAN+SOC single point with band energies (12 atoms, 24 k-points, with a search for the band edges over many further k-points): 7 s on 16 vCPUs (AMD EPYC).", "Together these used 8.3 vCPU-minutes."]}}